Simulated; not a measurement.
{"formula": "LuTiSi", "space_group": "P4/nmm", "property": "plasma frequency and Fermi velocity", "method": {"name": "r²SCAN", "program": "The DFT code and BoltzTraP2 26.3.1", "known_error": "In our tests on 28 metals, its plasma frequencies missed the measured ones by 13% in the median and were mostly too high, most of all in the magnets Fe and FeSn, at 1.7 and 2.6 times the measured."}, "notes": ["BoltzTraP2 interpolated the bands from 175 irreducible k-points. The sums over the Fermi surface are at 300 K, without spin–orbit coupling. The plasma frequency is Drude's, unscreened. All electrons are taken to have one mean free path λ, which isn't calculated. Correlations that make electrons heavier are left out.", "These are the figures of the magnetic order that is given, and can change much with that order.", "The remaining notes are on the crystal's structure and ground state.", "r²SCAN can give a metal moments that are too large, or that the real one lacks, and can choose the wrong order."], "values": {"plasma_frequency_eV": 2.88, "rms_fermi_velocity_1e5_m_per_s": 3.75, "resistivity_times_mean_free_path_1e-16_ohm_m2": 23.6, "lowest_plasma_frequency_eV": 1.71, "highest_plasma_frequency_eV": 3.32, "resistivity_times_mean_free_path_along_best_axis_1e-16_ohm_m2": 18.4, "resistivity_times_mean_free_path_along_worst_axis_1e-16_ohm_m2": 55.3, "spin_polarisation_of_current_percent": -2}, "structure": {"origin_choice": 2, "cell": {"a": 3.96, "c": 7.437}, "sites": [["Lu", "2c", 0.25, 0.25, 0.3481], ["Ti", "2a", 0.75, 0.25, 0], ["Si", "2c", 0.25, 0.25, 0.753]], "relaxed_in": "r²SCAN", "starting_structure": "a calculated one from the Materials Project"}, "ground_state": {"method": "r²SCAN", "program": "dft", "energy_above_hull_meV_per_atom": 0, "magnetic_order": "ferromagnetic"}, "notes_on_the_results": {"notes": ["The plasma frequency is 3.32 eV in the ab plane and 1.71 along c, with a root mean square of 2.88.", "The resistivity times λ is 18.4 × 10⁻¹⁶ Ω m² in the ab plane and 55.3 along c, with a harmonic mean of 23.6.", "The mean plasma frequency is 2.02 eV for the majority spin and 2.06 eV for the minority spin, which add in squares. In these sums the two spins have 0.15 and 0.29 states per eV and atom, with root-mean-square velocities of 4.57 and 3.27 × 10⁵ m/s. With one relaxation time, the current's spin polarisation is 2%, in favour of the minority spin."]}, "run_times": {"this_property": ["r²SCAN single point with band energies, 3 runs (6 atoms, 1,024 k-points, spin-polarised): from 14 s (bands at 175 k-points) to 23 s (bands at 320 k-points) on 16 vCPUs (AMD EPYC), summing to 56 s.", "BoltzTraP2, band interpolation and Boltzmann transport, 2 runs (6 atoms, 11 bands): 4 s (75 irreducible k-points) and 5 s (175 irreducible k-points) on 4 vCPUs (AMD EPYC).", "Together these used 16 vCPU-minutes."]}}